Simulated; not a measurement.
{"formula": "InAlAs2", "space_group": "R3m", "property": "point defect", "of": {"defect": "C on As's site", "site": ["As", "3a", 0, 0, 0.6186]}, "method": {"name": "HSE06 supercell at one k-point, with the atoms held where r²SCAN+rVV10 left them after a search in PBEsol, and corrected for its size", "program": "VASP 6.6.1, with our DFT code for the band gap and the permittivities, and pydefect 0.10.1 for the correction", "known_error": "Only two deep acceptors' levels were checked, which were 0.06 and 0.13 eV deeper than measured."}, "notes": ["Only the nearest neighbours are listed, so longer bonds may be left out.", "A shallow level's depth isn't the hybrid's own, since the model takes its mass and permittivity from the study in r²SCAN."], "caution": "Some of these results are doubtful; see the notes after them.", "values": {"host_band_gap_eV": 1.38, "stable_charges": [0, -1], "transition_levels": [{"charges": "0/-1", "above_valence_band_eV": 0.04, "below_conduction_band_eV": 1.34, "kind": "shallow acceptor"}]}, "structure": {"cell": {"a": 4.149, "c": 20.368}, "sites": [["In", "3a", 0, 0, 0], ["Al", "3a", 0, 0, 0.4989], ["As", "3a", 0, 0, 0.1293], ["As", "3a", 0, 0, 0.6186]], "relaxed_in": "r²SCAN+rVV10", "starting_structure": "a guess, made by putting other elements into another crystal's structure, and relaxing or resizing it with learned potentials"}, "ground_state": {"method": "r²SCAN+rVV10", "program": "our DFT code", "energy_above_hull_meV_per_atom": 25, "magnetic_order": "none"}, "notes_on_the_results": {"notes": ["Charges from +1 to −1 were calculated, in a supercell of 48 atoms whose images lie 11.0 Å apart. There, at one mean-value k-point, away from Γ, VASP relaxed seven defect structures with PBEsol, and then, with r²SCAN+rVV10, the best at each charge that the defect held. A relaxation stops, often at its first step in the second functional, once it is predicted to gain under 4 meV more in the first or 8 meV in the second, and that gain is counted. One that runs out of steps may have up to 50 meV left. The size correction (after Kumagai and Oba) uses a static permittivity of 12.2. Of two sites it is on the one that is lowest at a charge of −1, by 0.13 eV in PBEsol. Its other charges were started only there, and on another site its levels may differ.", "VASP then ran HSE06 on two of the defect's structures and on the perfect cell, with the atoms held. Those are the states that were stable in r²SCAN or might become so, and the hybrid hasn't tested any other charge. The valence-band top is the perfect cell's highest level, moved by r²SCAN's step from its k-point to the true top, and the gap of 1.4 eV is HSE06's by our DFT code.", "As the Fermi level rises through the gap, the defect's charge goes from 0 to −1. (0/−1) is shallow: no deeper state of its hole was found, and a hydrogen-like model with a calculated band mass of 0.42 free-electron masses binds it by roughly 0.039 eV. No positive state was found to be stable in the gap.", "Counting from the valence-band top, the study from r²SCAN+rVV10's energies, in the same gap, has (0/−1) shallow, about 0.039 eV from the valence-band top by a hydrogen-like model.", "At a charge of −1, it has 1 Al at 1.97 Å and 3 In at 2.22 Å, where As had 1 Al at 2.44 Å and 3 In at 2.59 Å.", "In HSE06 some of the charge is in a band at a charge of 0, so that state is left out.", "These further numbers aren't settled. A state at a charge of 0 isn't counted, since some of the charge is in a band. If it is counted, then by HSE06's own states, at 0 and −1, (0/−1) lies 0.06 eV above the valence-band top. The energy of so spread a hole depends on the cell. At its one k-point, the perfect crystal's highest filled level lies 0.22 eV below the valence-band top, and the hole gains up to 0.11 eV by exchange with itself.", "The remaining notes are on the crystal's structure and ground state.", "The crystal lies 25 meV per atom above another structure of this formula, one from Alexandria in space group I-42d.", "At its size, the gap in r²SCAN+rVV10 is typically 20 to 40% too narrow, by our tests, and can be under half the real one."]}, "run_times": {"this_property": ["Our DFT code, r²SCAN single point, 2 runs (4 atoms): 5 s (108 k-points) and 5 s (392 k-points) on 4 vCPUs (AMD EPYC).", "Our DFT code, r²SCAN single point with band energies, 3 runs (4 atoms): from 5 s (108 k-points, bands at 68 k-points) to 6 s (196 k-points, bands at 4 k-points) on 4 vCPUs (AMD EPYC), summing to 17 s.", "Our DFT code, HSE06 single point with band energies (4 atoms, 196 k-points, bands at 1 k-point): 26 s on 16 vCPUs (AMD EPYC).", "Our DFT code, r²SCAN DFPT Γ-point phonons, permittivity and Born charges with their ground state (4 atoms, 256 k-points, 1,372-point k-mesh for the density and further k-points of its own for the field's response): 38 s on 16 vCPUs (AMD EPYC).", "pydefect, finite-size charge corrections, 7 runs: 2 to 3 s each on 4 vCPUs (Intel Xeon), summing to 15 s.", "Its runs, timed or not, include those on the perfect crystal, and the semilocal search for the defect's structures."]}}